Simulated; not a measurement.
{"formula": "K2Cu5Te5", "space_group": "Cmcm", "property": "orbital make-up of the electronic states", "method": {"name": "r²SCAN+rVV10, with Löwdin's projections of the states", "program": "our DFT code", "known_error": "In our tests on 61 crystals, our DFT code and VASP agreed within 0.05 eV on a centre and 1 point on a share nine times in ten, but another choice of orbitals often changes a share by 10 to 60% of itself, and typically moves a centre by 0.1 eV, or by 0.3 for an early metal's d and 0.7 for a metal's p."}, "notes": ["Our DFT code projects the states on free atoms' orbitals, made orthogonal by Löwdin's method, and our own script averages over energy, so counts and shares are approximate.", "A shell's centre is the mean energy of the middle 80% of its filled states, over all its element's atoms, and its marks are the means around their 10% and 90% points. Its count includes its share of the bonds, so a formally empty shell has one too.", "Energies are from the Fermi level, and states are counted down to −12 eV, or −17 for K 3p, Te 5s and Te 5p. A shell may have gaps between its marks, so its centre is a mean and needn't be a level. Weight in a distant band can pull a mark far out, and the centre too.", "Densities of states are of both spins, and are converged to about 5%, except beside narrow peaks and in dips. Those at the Fermi level are averaged over about 0.1 eV, so beside a steep edge they take in its tail.", "The empty d shell of K isn't projected on, though those of Ca, Sr and Ba are. So the other atoms' figures take in part of that weight, and can read up to about a fifth higher than they would beside one of those three.", "The rest of the states lies in shells that aren't named, such as most elements' outer s, or in no orbital, as between the atoms. Most metals' empty p shells aren't projected on, so their neighbours' counts and shares take in part of that weight.", "These states are calculated without spin–orbit coupling, which would split Te 5p."], "values": {"filled_shells": {"K 3p": {"electrons_per_atom": 6.0, "centre_eV": -14.73, "lower_mark_eV": -14.8, "upper_mark_eV": -14.7}, "Cu 3d": {"electrons_per_atom": 9.8, "centre_eV": -2.72, "lower_mark_eV": -4.0, "upper_mark_eV": -1.4}, "Te 5s": {"electrons_per_atom": 1.8, "centre_eV": -11.61, "lower_mark_eV": -12.6, "upper_mark_eV": -7.6}, "Te 5p": {"electrons_per_atom": 4.7, "centre_eV": -3.14, "lower_mark_eV": -5.4, "upper_mark_eV": -0.8}}, "states_at_the_fermi_level_per_eV_per_atom": 0.19, "mean_states_per_eV_per_atom_in_ranges_from_the_fermi_level": {"−1.5 to 0 eV": 0.77, "−0.3 to 0 eV": 0.19, "0 to 0.3 eV": 0.22, "0 to 1.5 eV": 0.17}, "shares_at_the_fermi_level_percent": {"Te 5p": 68, "Cu 3d": 27, "Te 5s": 1, "the rest": 4}, "states_at_the_fermi_level_per_eV_per_atom_of_its_element": {"Cu 3d": 0.12, "Te 5s": 0.004, "Te 5p": 0.3}}, "structure": {"cell": {"a": 4.074, "b": 15.88, "c": 18.612}, "sites": [["K", "8f", 0, 0.0157, 0.1179], ["Cu", "4c", 0, 0.8223, 0.25], ["Cu", "8f", 0, 0.2253, 0.5439], ["Cu", "8f", 0, 0.2975, 0.1476], ["Te", "4c", 0, 0.4183, 0.25], ["Te", "8f", 0, 0.3069, 0.6666], ["Te", "8f", 0, 0.3715, 0.0218]], "relaxed_in": "r²SCAN+rVV10", "starting_structure": "a calculated one from the Materials Project"}, "ground_state": {"method": "r²SCAN+rVV10", "program": "our DFT code", "energy_above_hull_meV_per_atom": 0, "magnetic_order": "none"}, "notes_on_the_results": {"notes": ["Within 1.5 eV of the Fermi level the density of states, per eV and atom and averaged over about 0.1 eV, is highest (1.44) at −1.40 eV. It stays above half of that from −1.63 to −0.63 eV, which reaches beyond those 1.5 eV. Within 1.5 eV of the Fermi level it is lowest (0.000) at the upper end of that range."]}, "run_times": {"this_property": ["Our DFT code, r²SCAN+rVV10 single point with density of states (24 atoms, 243 k-points, 1,156-point k-mesh for the density of states): 7.2 min on 16 vCPUs (AMD EPYC)."]}}